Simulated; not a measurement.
{"series": "Loss of X from WX3 as a radical, in the gas", "what_changes": "the ligand X", "about": "These values are gathered from the members' own records, and the series may have further members that aren't given here. A pair of members is compared in the methods that have both. The methods disagree on it if two put it in opposite orders, each by more than any stated margin, and it's otherwise too close to tell if one is within that margin. Signs are counted likewise. A percentage is null where the mean size is within the margin. Agreement between methods doesn't show that they're right.", "quantities": [{"quantity": "the reaction's enthalpy at 298 K, in kJ/mol", "methods_and_checks": ["Single points, in Gaussian bases, on PBE0-D3(BJ) structures, with shared vibrational and spin–orbit terms. CCSD(T) is in a triple-zeta basis, with MP2's correction to quadruple zeta. A member may never have been made. The check that follows covers only the members that are marked as within it. On 30 measured transition metals' bond enthalpies (nearly all to F, Cl or methyl, and none of them to Zr or Hf), ωB97M-V is off by a mean of 18 kJ/mol (4.8%), and passes the marks that were set beforehand."], "members": [{"member": "WF3 (X = F)", "note": "It's within the check. WF2 has a degenerate ground state, whose spin–orbit lowering (about 15 kJ/mol to first order) is treated only roughly, and may be missed in part or wholly. Every method shares that error. The methods disagree on the spin of WF2: the quintet is lower in r²SCAN-D4. Every value is for the triplet. The methods disagree on the spin of WF2: the broken-symmetry singlet (a mixture of spins, with ⟨S²⟩ = 1.00 in ωB97M-V) is lower in r²SCAN-D4. Every value is for the triplet.", "ωB97M-V": 514.7, "PBE0-D3(BJ)": 544.1, "r²SCAN-D4": 574.6, "ωB97M(2)": 516.9, "CCSD(T)": 519.7}, {"member": "WCl3 (X = Cl)", "note": "It's within the check. In ωB97M-V the triplet of WCl2 is only 7 kJ/mol higher, which is too little to be sure of its spin.", "ωB97M-V": 429.6, "PBE0-D3(BJ)": 428.2, "r²SCAN-D4": 435.8, "ωB97M(2)": 429.0, "CCSD(T)": 420.5}, {"member": "WBr3 (X = Br)", "note": "It's within the check. In ωB97M-V the triplet of WBr2 is only 19 kJ/mol higher, which is too little to be sure of its spin.", "ωB97M-V": 354.2, "PBE0-D3(BJ)": 363.6, "r²SCAN-D4": 370.9, "ωB97M(2)": 367.7, "CCSD(T)": 361.2}, {"member": "WI3 (X = I)", "note": "It's within the check.", "ωB97M-V": 277.6, "PBE0-D3(BJ)": 293.1, "r²SCAN-D4": 295.1, "ωB97M(2)": 299.6, "CCSD(T)": 293.2}], "agreement": {"margin": 4.0, "all methods": {"on_each_member's_sign": {"agree": 4, "disagree": 0}, "on_each_pair's_order": {"agree": 6, "disagree": 0}}, "PBE0-D3(BJ) against ωB97M-V": {"on_each_member's_sign": {"agree": 4, "disagree": 0}, "on_each_pair's_order": {"agree": 6, "disagree": 0}, "mean_difference": 13.2, "mean_absolute_difference_as_percent_of_the_mean_size": 3.5, "mean_absolute_difference_in_changes_between_members_as_percent_of_their_mean_size": 12.5}, "r²SCAN-D4 against ωB97M-V": {"on_each_member's_sign": {"agree": 4, "disagree": 0}, "on_each_pair's_order": {"agree": 6, "disagree": 0}, "mean_difference": 25.1, "mean_absolute_difference_as_percent_of_the_mean_size": 6.4, "mean_absolute_difference_in_changes_between_members_as_percent_of_their_mean_size": 20.6}, "ωB97M(2) against ωB97M-V": {"on_each_member's_sign": {"agree": 4, "disagree": 0}, "on_each_pair's_order": {"agree": 6, "disagree": 0}, "mean_difference": 9.27, "mean_absolute_difference_as_percent_of_the_mean_size": 2.4, "mean_absolute_difference_in_changes_between_members_as_percent_of_their_mean_size": 10.1}, "CCSD(T) against ωB97M-V": {"on_each_member's_sign": {"agree": 4, "disagree": 0}, "on_each_pair's_order": {"agree": 6, "disagree": 0}, "mean_difference": 4.62, "mean_absolute_difference_as_percent_of_the_mean_size": 2.3, "mean_absolute_difference_in_changes_between_members_as_percent_of_their_mean_size": 9.7}}}, {"quantity": "the length of the bond that breaks, in Å", "methods_and_checks": ["Relaxed in PBE0-D3(BJ), in the DFT code. On 33 measured gas-phase bond lengths, PBE0-D3(BJ) is off by a mean of 0.009 Å (0.5%), and passes the marks that were set beforehand."], "members": [{"member": "WF3 (X = F)", "PBE0-D3(BJ)": 1.859}, {"member": "WCl3 (X = Cl)", "PBE0-D3(BJ)": 2.238}, {"member": "WBr3 (X = Br)", "PBE0-D3(BJ)": 2.38}, {"member": "WI3 (X = I)", "PBE0-D3(BJ)": 2.576}]}]}